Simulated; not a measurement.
{"formula": "Na2Mn(CO3)(SO4)", "space_group": "P2_1/m", "property": "relaxed structure and formation energy", "method": {"name": "r²SCAN+U (U = 1.7 eV on Mn)", "program": "dft", "known_error": "On oxides and halides with a U in our tests, it missed measured formation enthalpies by 0.03 eV per atom and volumes by 1% on average. Its competing phases and elements may have used any of our builds. Put on one zero, their energies agreed within 0.13 meV per atom in nine of ten, but about one magnetic run in fifty ended in another state."}, "notes": ["A learned potential took the relaxation's first steps, and DFT finished it. No distortion of lower symmetry was looked for, except any that an order of spins or orbitals brings, so the crystal may be unstable against one.", "The hull is built from a list of measured and predicted phases of these elements, in the same method. Most of those were relaxed by a learned potential and then loosely by DFT, which in a few left the potential's cell as it was.", "The energies of the metals with a U, and of O₂, F₂ and Cl₂, each have a shift that is fitted to measured formation enthalpies.", "A label such as O1 counts that element's sites, in the structure's order.", "Its gap is called direct or indirect in the zone of the magnetic cell, which is twice as large as the crystal's primitive cell and folds its bands.", "In our tests on oxides of divalent Mn or Ni, the gap in r²SCAN with a U was mostly too narrow, by up to 1.8 eV.", "r²SCAN+U can choose the wrong magnetic order, or give one to a crystal that really has none."], "structure": {"cell": {"a": 5.249, "b": 6.769, "c": 9.026, "beta": 91.18}, "sites": [["Na", "4f", 0.2308, 0.0065, 0.2945], ["Mn", "2e", 0.7721, 0.25, 0.1359], ["C", "2e", 0.7243, 0.25, 0.419], ["S", "2e", 0.2738, 0.25, 0.9219], ["O", "2e", 0.1811, 0.25, 0.0766], ["O", "2e", 0.5338, 0.25, 0.3228], ["O", "2e", 0.5589, 0.25, 0.9276], ["O", "2e", 0.6889, 0.25, 0.5562], ["O", "2e", 0.9486, 0.25, 0.3615], ["O", "4f", 0.1798, 0.0727, 0.8434]], "relaxed_in": "r²SCAN+U (U = 1.7 eV on Mn)", "before_relaxation": {"source": "a calculated one from the Materials Project", "space_group": "P2_1/m", "cell": {"a": 5.346, "b": 6.869, "c": 9.189, "beta": 91.17}, "sites": [["Na", "4f", 0.2318, 0.0075, 0.2966], ["Mn", "2e", 0.7727, 0.25, 0.1373], ["C", "2e", 0.7272, 0.25, 0.4189], ["S", "2e", 0.275, 0.25, 0.9233], ["O", "2e", 0.1758, 0.25, 0.0749], ["O", "2e", 0.5354, 0.25, 0.3259], ["O", "2e", 0.5569, 0.25, 0.9331], ["O", "2e", 0.6975, 0.25, 0.5556], ["O", "2e", 0.9482, 0.25, 0.3592], ["O", "4f", 0.1865, 0.074, 0.8441]]}}, "values": {"formation_energy_eV_per_atom": -1.914, "energy_above_hull_meV_per_atom": 56, "band_gap_eV": 3.86, "gap_is_direct": false, "least_direct_gap_eV": 3.87, "density_g_per_cm3": 2.66, "volume_Å3_per_atom": 13.36, "magnetic_order": "antiferromagnetic", "kind_of_order_is_decided_in_this_method": true, "net_moment_μB_per_formula_unit": 0.0, "dimensions_of_bonding": 3, "is_polar": false, "nearest_neighbours_Å": {"C–O": 1.26, "S–O": 1.47, "Mn–O": 2.12, "Na–O": 2.23}, "neighbours": {"Na": "6 O (5 at 2.23 to 2.58 and 1 at 2.89 Å) [1 more O at 3.40 Å]", "Mn": "6 O at 2.12 to 2.22 Å [MnO₆ octahedron, angles 61 to 113°]", "C": "3 O (1 at 1.26, 1 at 1.30 and 1 at 1.31 Å)", "S": "4 O (2 at 1.47, 1 at 1.49 and 1 at 1.50 Å)", "O1": "1 S at 1.49 Å, 1 Mn at 2.22 Å (S–O–Mn 124°) and 2 Na at 2.58 Å", "O2 and O5": "1 C at 1.30 to 1.31 Å, 1 Mn at 2.12 to 2.22 Å and 2 Na at 2.30 to 2.31 Å", "O3": "1 S at 1.50 Å, 1 Mn at 2.17 Å (S–O–Mn 122°) and 2 Na at 2.89 Å", "O4": "1 C at 1.26 Å and 2 Na at 2.23 Å", "O6": "1 S at 1.47 Å, 1 Mn at 2.21 Å (S–O–Mn 137°) and 1 Na at 2.52 Å"}, "shortest_distances_of_other_pairs_Å": {"Na–C": 3.12, "Na–Mn": 3.23, "Na–Na": 3.3}, "lowest_mixture_of_other_formulas": [{"formula": "Na2SO4", "space_group": "Fddd", "share_of_atoms": 0.583, "formation_energy_eV_per_atom": -2.054, "structure_is_from": "the Materials Project"}, {"formula": "MnCO3", "space_group": "R-3c", "share_of_atoms": 0.417, "formation_energy_eV_per_atom": -1.855, "structure_is_from": "the Materials Project"}], "energy_above_that_mixture_meV_per_atom": 56}, "notes_on_the_results": {"notes": ["Through its 6 O, Na shares faces with 1 Na and 1 Mn, an edge with 1 Na, and corners with 2 Mn, 3 C and 3 S. Through its 6 O, Mn shares faces with 2 Na, an edge with 1 C, and corners with 4 Na and 4 S. Through its 3 O, C shares an edge with 1 Mn, and corners with 6 Na. Through its 4 O, S shares corners with 6 Na and 4 Mn.", "The formation energy is relative to bcc Na, Mn's fitted energy, graphite, orthorhombic S₈ and O₂'s fitted energy.", "No other structure of this formula was found to lie lower.", "Occupations of the d shells' natural orbitals, out of 1 for each spin, with U = 1.7 eV on Mn: Mn, majority 1.00 × 3, 0.99 × 2 and minority 0.09, 0.08, 0.02 × 3."]}, "run_times": {"relaxation_and_ground_state": ["The learned potential PET-OMat, first guess at the structure, which DFT may not use (24 atoms): 7 s on 4 vCPUs (Intel Xeon).", "r²SCAN+U single point, 16 runs (spin-polarised): from 7 s (24 atoms, 36 k-points, light settings) to 90 s (48 atoms, 64 k-points) on 16 vCPUs (Intel Xeon), summing to 6.6 min.", "r²SCAN+U single point (24 atoms, 32 k-points, spin-polarised, light settings): 34 s on 4 vCPUs (Intel Xeon).", "r²SCAN+U relaxation (24 atoms, 36 k-points, spin-polarised, 7 steps): 35 s on 16 vCPUs (Intel Xeon).", "r²SCAN+U single point with band energies, 2 runs (48 atoms, 64 k-points, spin-polarised): 90 s (bands at 29 k-points) and 4.2 min (bands at 88 k-points) on 16 vCPUs (Intel Xeon).", "Together these used 3.5 vCPU-hours."]}}